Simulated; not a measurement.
{"series": "(CH3)3CN* + O* → CH3C(CH2)(CH3)N* + OH*, on the clean faces of conductors", "what_changes": "the face", "about": "These values are gathered from the members' own records, and the series may have further members that aren't given here. A pair of members is compared in the methods that have both. The methods disagree on it if two put it in opposite orders, each by more than any stated margin, and it's otherwise too close to tell if one is within that margin. Signs are counted likewise. A percentage is null where the mean size is within the margin. Agreement between methods doesn't show that they're right.", "quantities": [{"quantity": "the reaction's energy, in eV", "methods_and_checks": ["Plane-wave PAW DFT. rev-vdW-DF2 made the structures and vibrations, from starts that learned potentials proposed, and r²SCAN+rVV10, optB88-vdW and RPBE are single points on those structures. optB88-vdW is close kin to rev-vdW-DF2, so their agreement shows little, and RPBE has no dispersion, so it binds large fragments too weakly. A star marks what is adsorbed. Each fragment is alone in its cell on a clean face, where a film that grows is crowded and rough. Energies are electronic, with no zero-point energy unless they say so. Against 9 binding energies of H, O and small molecules on Ru, Rh and Ir, derived from measurements, the mean absolute error was 0.33 eV (29% of the mean size) in rev-vdW-DF2, 0.49 (43%) in r²SCAN+rVV10, 0.33 (29%) in optB88-vdW and 0.29 (25%) in RPBE. In rev-vdW-DF2, all of them were too strong. RPBE's error is mostly that of NH₃ and two alkanes, which it binds too weakly or not at all. In rev-vdW-DF2, 7 differences between them of over 0.2 eV (0.61 on average) were 25% off, and 100% had the right sign. So rev-vdW-DF2 missed our pass mark (0.2 eV and 25%, with differences under 50% off and 85% right in sign). Trends between faces are barely tested. No measured case had a halogen, a precursor or a large ligand, or was on Mo or a compound."], "members": [{"member": "Mo(110)", "rev-vdW-DF2": 0.86, "r²SCAN+rVV10": 0.85, "optB88-vdW": 0.96, "RPBE": 1.1}, {"member": "Mo(111)", "rev-vdW-DF2": 0.44, "r²SCAN+rVV10": 0.36, "optB88-vdW": 0.49, "RPBE": 0.39}, {"member": "Mo(321)", "rev-vdW-DF2": 0.09, "r²SCAN+rVV10": 0.07, "optB88-vdW": 0.15, "RPBE": 0.39}, {"member": "W(110)", "rev-vdW-DF2": 0.97, "r²SCAN+rVV10": 0.93, "optB88-vdW": 1.09, "RPBE": 1.17}], "agreement": {"margin": 0.05, "all methods but RPBE": {"on_each_member's_sign": {"agree": 4, "disagree": 0}, "on_each_pair's_order": {"agree": 6, "disagree": 0}}, "all methods": {"on_each_member's_sign": {"agree": 4, "disagree": 0}, "on_each_pair's_order": {"agree": 5, "disagree": 0, "too_close_to_tell": 1}}, "r²SCAN+rVV10 against rev-vdW-DF2": {"on_each_member's_sign": {"agree": 4, "disagree": 0}, "on_each_pair's_order": {"agree": 6, "disagree": 0}, "mean_difference": -0.0375, "mean_absolute_difference_as_percent_of_the_mean_size": 6.4, "mean_absolute_difference_in_changes_between_members_as_percent_of_their_mean_size": 7.5}, "optB88-vdW against rev-vdW-DF2": {"on_each_member's_sign": {"agree": 4, "disagree": 0}, "on_each_pair's_order": {"agree": 6, "disagree": 0}, "mean_difference": 0.0825, "mean_absolute_difference_as_percent_of_the_mean_size": 14.0, "mean_absolute_difference_in_changes_between_members_as_percent_of_their_mean_size": 8.2}, "RPBE against rev-vdW-DF2": {"on_each_member's_sign": {"agree": 4, "disagree": 0}, "on_each_pair's_order": {"agree": 5, "disagree": 0, "too_close_to_tell": 1}, "mean_difference": 0.173, "mean_absolute_difference_as_percent_of_the_mean_size": 33.5, "mean_absolute_difference_in_changes_between_members_as_percent_of_their_mean_size": 35.6}}}, {"quantity": "the barrier, as the rise from the reactants to the highest of them, the top and the products, in eV", "methods_and_checks": ["Plane-wave PAW DFT. rev-vdW-DF2 made the structures and vibrations, from starts that learned potentials proposed, and r²SCAN+rVV10, optB88-vdW and RPBE are single points on those structures. optB88-vdW is close kin to rev-vdW-DF2, so their agreement shows little, and RPBE has no dispersion, so it binds large fragments too weakly. A star marks what is adsorbed. Each fragment is alone in its cell on a clean face, where a film that grows is crowded and rough. Energies are electronic, with no zero-point energy unless they say so. Against 15 barriers of small molecules on Ru, Rh, Ir and NiAl, derived from measurements (three are those of functionals that match molecular beams, one of them RPBE), the mean absolute error was 0.41 eV (46% of the mean size) in rev-vdW-DF2, 0.50 (55%) in r²SCAN+rVV10, 0.35 (39%) in optB88-vdW and 0.16 (18%) in RPBE. On average rev-vdW-DF2 put the 7 from the gas 0.56 eV (77%) too low, the 5 splittings on the surface 0.29 eV (31%) too low and the 3 recombinations 0.28 eV (22%) too high. In rev-vdW-DF2, 29 differences between them of over 0.2 eV (0.87 on average) were 58% off, and 86% had the right sign. So rev-vdW-DF2 missed our pass mark (0.2 eV and 25%, with differences under 50% off and 85% right in sign). RPBE met it. Trends between faces are barely tested. No measured case had a halogen, a precursor or a large ligand, or was on Mo or a silicide."], "members": [{"member": "Mo(110)", "rev-vdW-DF2": 1.57, "r²SCAN+rVV10": 1.62, "optB88-vdW": 1.66, "RPBE": 1.77}, {"member": "Mo(111)", "rev-vdW-DF2": 1.02, "r²SCAN+rVV10": 1.04, "optB88-vdW": 1.07, "RPBE": 1.02}, {"member": "Mo(321)", "rev-vdW-DF2": 1.35, "r²SCAN+rVV10": 1.4, "optB88-vdW": 1.44, "RPBE": 1.71}, {"member": "W(110)", "rev-vdW-DF2": 1.61, "r²SCAN+rVV10": 1.66, "optB88-vdW": 1.7, "RPBE": 1.8}], "agreement": {"margin": 0.05, "all methods but RPBE": {"on_each_member's_sign": {"agree": 4, "disagree": 0}, "on_each_pair's_order": {"agree": 5, "disagree": 0, "too_close_to_tell": 1}}, "all methods": {"on_each_member's_sign": {"agree": 4, "disagree": 0}, "on_each_pair's_order": {"agree": 5, "disagree": 0, "too_close_to_tell": 1}}, "r²SCAN+rVV10 against rev-vdW-DF2": {"on_each_member's_sign": {"agree": 4, "disagree": 0}, "on_each_pair's_order": {"agree": 5, "disagree": 0, "too_close_to_tell": 1}, "mean_difference": 0.0425, "mean_absolute_difference_as_percent_of_the_mean_size": 3.1, "mean_absolute_difference_in_changes_between_members_as_percent_of_their_mean_size": 4.5}, "optB88-vdW against rev-vdW-DF2": {"on_each_member's_sign": {"agree": 4, "disagree": 0}, "on_each_pair's_order": {"agree": 5, "disagree": 0, "too_close_to_tell": 1}, "mean_difference": 0.08, "mean_absolute_difference_as_percent_of_the_mean_size": 5.8, "mean_absolute_difference_in_changes_between_members_as_percent_of_their_mean_size": 6.0}, "RPBE against rev-vdW-DF2": {"on_each_member's_sign": {"agree": 4, "disagree": 0}, "on_each_pair's_order": {"agree": 5, "disagree": 0, "too_close_to_tell": 1}, "mean_difference": 0.187, "mean_absolute_difference_as_percent_of_the_mean_size": 13.5, "mean_absolute_difference_in_changes_between_members_as_percent_of_their_mean_size": 54.8}}}]}